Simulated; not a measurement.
{"fragment": "Ni(CH3N(CH3)CH2C(CH3)O)(dmap)", "formula": "NiC10H23N2O2", "covered_by": "Al(CH3)*, 8 in the cell, or 4.9 a nm²", "abbreviations": {"dmap": "1-dimethylamino-2-propoxide, C5H12NO"}, "face": "NiAl(110)", "about": "Part of a network of reactions for the thermal atomic layer deposition of NiAl on itself. The slab was cut from the crystal at rev-vdW-DF2's lattice (a = 2.881 Å), and is 6.2 Å thick, with its lowest 50% of atoms held and Al and Ni outermost. In rev-vdW-DF2 it had the lowest surface energy of 8 endings of 5 low-index faces that aren't polar, each in its smallest cell, at chemical potentials midway between those of the film's equilibria with its two neighbouring solids. In rev-vdW-DF2's tests of this slab with Cl, CO and an adatom, a finer k-mesh than the energies' moved an energy of adsorption by up to 0.02 eV (1.2%), a wider cell (where the site was the same) by 0.01 eV (1.1%), and more held layers by 0.04 eV (2.9%), where the percentages are of those energies' mean size.", "method": "Plane-wave PAW DFT in our DFT code. rev-vdW-DF2 made the structures and vibrations, from starts that learned potentials proposed, and r²SCAN+rVV10, optB88-vdW and RPBE are single points on those structures. optB88-vdW is close kin to rev-vdW-DF2, so their agreement shows little. RPBE has no dispersion, so it binds large fragments too weakly, to the slab and to each other. A star marks what is adsorbed. Energies are electronic, with no zero-point energy unless they say so. PET-MAD ran with D3 dispersion. The slab is Al56Ni56, with its lowest 56 atoms held, in a cell of 1.64 nm² by 25 Å, with a dipole correction. Its k-mesh is 2×2 shifted for structures and 3×3 for energies, which are extrapolated from a Gaussian smearing of 0.2 eV. Each energy had a search for lower electronic states. rev-vdW-DF2's also tested for a magnet, and the other methods have spin only where it found one. In a bond or a structure the slab's atoms are marked (s) and the layer's (l), and z is from the slab's highest atom under the layer alone. Atoms count as bonded within 1.22 times the sum of their covalent radii plus 0.1 Å, and hollows of different stacking aren't told apart. Wavenumbers are with the slab held still, so by the reduced mass the stretch of a bond to one of its atoms is too low, by up to about half where that atom is much the lighter. The layer is held still too, so the stretch of a heavy atom's bond to one of its light atoms can be several times too low. The layer's copies are spectators, and whatever the equation names is added to them. Every structure has that same count, which stay whole on the slab but are arranged anew, and its energy is taken against the layer alone, as its own search arranged it, which needn't be the lowest way. What is added can squeeze the spectators into the rest of a small cell, which can cost more than on a wide face at this coverage. Only a metal atom that is added, bare or in a complex, may bond to spectators, and not if one of its ligands is their like. Any other bond to one counts as another species, and so as another step. Whether such a layer would form, or last at a process's temperature, isn't tested here.", "the_layer_alone_in_rev-vdW-DF2": {"copies_by_their_bonds": {"Al to 2 Al and 2 Ni": 8}}, "known_errors": ["Against 9 binding energies of H, O and small molecules on Ru, Rh and Ir, derived from measurements, the mean absolute error was 0.33 eV (29% of the mean size) in rev-vdW-DF2, 0.49 (43%) in r²SCAN+rVV10, 0.33 (29%) in optB88-vdW and 0.29 (25%) in RPBE. In rev-vdW-DF2, all of them were too strong. RPBE's error is mostly that of NH₃ and two alkanes, which it binds too weakly or not at all. In rev-vdW-DF2, 7 differences between them of over 0.2 eV (0.61 on average) were 25% off, and 100% had the right sign. So rev-vdW-DF2 missed our pass mark (0.2 eV and 25%, with differences under 50% off and 85% right in sign). Trends between faces are barely tested. No measured case had a halogen, a precursor or a large ligand, or was on Mo or a compound.", "In all 26 whole reactions that were checked against tabulated enthalpies (of metal halides, carbonyls and RuO₄), all four methods put the way from the gaseous precursor to the film too far uphill, by a mean 1.6 to 1.9 eV a molecule (47% to 57% of the mean size). Their spread doesn't show this error, and how it's shared among the steps is unknown.", "That check is of clean faces. Among spectators only two values were checked, water's binding among O on Ru and CO's barrier to burning among O on Rh (with 0.44 of a layer, against the measured 0.5), and the mean absolute error was 0.18 eV (20% of the mean size) in rev-vdW-DF2, 0.33 (37%) in r²SCAN+rVV10, 0.18 (21%) in optB88-vdW and 0.27 (30%) in RPBE. These are too few for a pass.", "A lower arrangement may exist. A fragment that is no step's reactant has seldom had such a start.", "Of 161 random states and tops on covered faces, a search twice as long from another seed found one lower by over 0.1 eV for 29 (18%), by 1.12 eV at most, and only a higher one for 25. It found one for 1 of the 2 that had none.", "In 14 random cases with no spin in the narrower cells, VASP's r²SCAN+rVV10 gave the saddles' heights over their two ends within 0.008 eV of this program's on average (1.0% of their mean size), and 0.04 eV at worst."], "search": "The learned potential PET-MAD relaxed 70 starts, and then 32 changes to the lowest. Some were set aside, as it bonded to a spectator (10 starts); it broke up (3 starts). Another learned potential relaxed the lowest again. DFT relaxed 4 of the proposed structures.", "reaction": "Ni(solid) + 10 CH4(g) + 2 H2O(g) + 2 NH3(g) → Ni(CH3N(CH3)CH2C(CH3)O)(dmap)* + 13.5 H2(g)", "its_energy_eV": {"covered": {"rev-vdW-DF2": 9.31, "r²SCAN+rVV10": 10.14, "optB88-vdW": 8.83, "RPBE": 16.5, "range": "7.67 eV, 69% of their mean size (1.31 eV without RPBE)", "signs": "agree"}, "clean": {"rev-vdW-DF2": 7.5, "r²SCAN+rVV10": 8.36, "optB88-vdW": 7.06, "RPBE": 12.62}}, "rise_from_the_clean_face_eV": {"rev-vdW-DF2": 1.81, "r²SCAN+rVV10": 1.78, "optB88-vdW": 1.77, "RPBE": 3.89, "range": "2.12 eV, 92% of their mean size (0.04 eV without RPBE)", "signs": "agree"}, "in_rev-vdW-DF2": {"bonded": "Ni to 1 Al and 2 Ni; O to 1 Al (×2); C to 1 Ni; N to 1 Al; Ni to a spectator's Al", "bonded_on_the_clean_face": "Ni to 1 Al and 2 Ni; O to 1 Al (×2); C to 1 Ni; N to 1 Al", "bonds_to_the_slab_Å": {"Ni1–Al(s)": [2.55], "Ni1–Ni(s)": [2.55, 2.77], "O8–Al(s)": [1.92], "C25–Ni(s)": [2.05], "O26–Al(s)": [1.86], "N30–Al(s)": [2.2]}, "own_bonds_Å": {"C2–C6": 1.51, "Ni1–O8": 1.89, "C6–O8": 1.45, "C6–C9": 1.52, "Ni1–N12": 2.11, "C9–N12": 1.47, "N12–C13": 1.47, "N12–C17": 1.47, "C21–C25": 1.52, "Ni1–O26": 1.91, "C25–O26": 1.48, "C25–C27": 1.52, "C27–N30": 1.48, "N30–C31": 1.47, "N30–C35": 1.48}, "bader_charge_e": "not given, as its basins were doubtful", "work_function_eV": {"the_layer_alone": 4.13, "with_it": 3.55}, "to_the_nearest_spectators_Å": ["Ni1–Al(l) 2.66", "H3–H(l) 2.07", "H19–H(l) 2.37", "H33–Al(l) 2.54"], "structure_Å": "Ni1 0.00 0.00 1.91; C2 -1.51 3.32 3.71; H3 -2.24 2.69 4.24; H4 -1.12 4.08 4.40; H5 -2.03 3.81 2.88; C6 -0.40 2.46 3.14; H7 0.40 3.10 2.70; O8 -0.94 1.63 2.10; C9 0.17 1.59 4.25; H10 -0.67 1.16 4.82; H11 0.77 2.21 4.95; N12 0.97 0.47 3.72; C13 1.13 -0.57 4.75; H14 1.68 -0.17 5.62; H15 1.71 -1.40 4.32; H16 0.16 -0.95 5.08; C17 2.31 0.91 3.31; H18 2.89 1.23 4.19; H19 2.82 0.08 2.82; H20 2.24 1.74 2.59; C21 -0.47 -3.19 2.54; H22 -1.37 -2.75 2.08; H23 -0.68 -4.26 2.61; H24 -0.39 -2.77 3.56; C25 0.82 -2.97 1.76; O26 1.14 -1.53 1.75; C27 1.79 -3.75 2.64; H28 1.37 -4.76 2.67; H29 1.76 -3.36 3.68; N30 3.22 -3.93 2.29; C31 3.66 -5.13 3.02; H32 3.10 -5.99 2.65; H33 4.72 -5.31 2.83; H34 3.50 -5.00 4.11; C35 3.99 -2.76 2.75; H36 3.64 -1.86 2.22; H37 5.06 -2.90 2.52; H38 3.87 -2.65 3.84; Al(s) 1.08 -1.18 -0.08; Ni(s) -1.30 -0.38 -0.26; Ni(s) 1.02 1.32 -0.31; Al(s) -1.34 2.13 0.28; Ni(s) 0.96 -3.63 -0.17; Al(s) 3.37 -4.40 0.14; Al(l) -2.52 -0.84 1.73; H(l) -4.19 2.01 4.24; H(l) 5.03 -0.26 3.60; Al(l) 6.93 -4.83 1.67"}, "run_times": ["a search for a fragment's layers with the learned potential PET-MAD (212 atoms): 3,991 s on 16 vCPUs (AMD EPYC).", "anneals by molecular dynamics, and relaxations with a learned potential, and not DFT (152 atoms): 133 s on one shared H100.", "relaxations with a learned potential, and not DFT, 2 runs (152 to 190 atoms): 2 s each on one shared H100.", "rev-vdW-DF2 relaxation of a slab in our DFT code, 8 runs (152 to 190 atoms): 246 to 1,719 s each on 16 vCPUs (AMD EPYC, Intel Xeon).", "rev-vdW-DF2 single point on a slab in our DFT code, with a search for lower electronic states, 4 runs (152 to 190 atoms): 117 to 2,033 s each on 16 vCPUs (AMD EPYC, Intel Xeon).", "a search for a fragment's poses with the learned potential PET-MAD (150 atoms): 1,521 s on 16 vCPUs (AMD EPYC).", "a search for a fragment's poses among spectators with the learned potential PET-MAD (190 atoms): 1,243 s on 16 vCPUs (Intel Xeon).", "r²SCAN+rVV10 single point on a slab in our DFT code, with a search for lower electronic states, 2 runs (152 to 190 atoms): 242 to 597 s each on 16 vCPUs (AMD EPYC, Intel Xeon).", "optB88-vdW single point on a slab in our DFT code, with a search for lower electronic states, 2 runs (152 to 190 atoms): 110 to 279 s each on 16 vCPUs (AMD EPYC, Intel Xeon).", "RPBE single point on a slab in our DFT code, with a search for lower electronic states, 2 runs (152 to 190 atoms): 98 to 126 s each on 16 vCPUs (AMD EPYC, Intel Xeon).", "rev-vdW-DF2 force constants of an adsorbate by finite differences in our DFT code, 7 runs (190 atoms): 750 to 2,749 s each on 16 vCPUs (AMD EPYC, Intel Xeon)."]}